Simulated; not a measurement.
{"formula": "Sr2ZnCoO2S2", "space_group": "P3m1", "property": "magnetic ground state among collinear orders", "method": {"name": "r²SCAN", "program": "dft", "known_error": "On insulators without a U in our tests, it told rightly whether a magnet has a net moment or is an antiferromagnet in 124 of 135, missed measured ordered moments by 0.4 μB on average, and gave an order to 9 of 22 that really have none. Its competing phases and elements may have used any of our builds. Put on one zero, their energies agreed within 0.13 meV per atom in nine of ten, but about one magnetic run in fifty ended in another state."}, "notes": ["The moments are spins alone, and a site's is that within a sphere whose radius is about 0.4 of its atom's shortest bond.", "A label such as O1 counts that element's sites, in the structure's order.", "r²SCAN puts the magnetic metals Cr, Fe and Co too low in energy beside many of their compounds, so this crystal's energy above the hull may be too high."], "caution": "Some of these results are doubtful; see the notes after them.", "structure": {"cell": {"a": 3.908, "c": 11.4}, "sites": [["Sr", "1a", 0, 0, 0], ["Sr", "1b", "1/3", "2/3", 0.4911], ["Zn", "1c", "2/3", "1/3", 0.7273], ["Co", "1c", "2/3", "1/3", 0.2311], ["O", "1c", "2/3", "1/3", 0.0687], ["O", "1c", "2/3", "1/3", 0.5624], ["S", "1a", 0, 0, 0.2946], ["S", "1b", "1/3", "2/3", 0.8029]], "relaxed_in": "r²SCAN", "starting_structure": "a calculated one from the Open Quantum Materials Database"}, "values": {"magnetic_order": "antiferromagnetic", "kind_of_order_is_decided_in_this_method": true, "net_moment_μB_per_formula_unit": 0.0, "site_moments_μB": {"Co": [2.2, -2.2], "O1": [0.15, -0.15], "S1": [0.04, -0.04]}, "list_of_orders": [{"order": "the ground state's order (spins opposed in 2/3 of the Co–Co pairs at 3.91 Å, 1/3 at 6.78 Å and all at 11.38 Å)", "energy_meV_per_magnetic_atom": -17.9}, {"order": "spins opposed in 2/3 of the Co–Co pairs at 3.91 Å, 1/3 at 6.78 Å and none at 11.38 Å", "energy_meV_per_magnetic_atom": -17.9}, {"order": "spins opposed in 2/3 of the Co–Co pairs at 3.91 Å, 1/3 at 6.78 Å and half at 11.38 Å", "energy_meV_per_magnetic_atom": -17.9}, {"order": "spins opposed in 2/3 of the Co–Co pairs at 3.91 Å, 2/3 at 6.78 Å and all at 11.38 Å", "energy_meV_per_magnetic_atom": -15.5}, {"order": "parallel spins", "energy_meV_per_magnetic_atom": 0}]}, "ground_state": {"method": "r²SCAN", "program": "dft", "energy_above_hull_meV_per_atom": 5}, "notes_on_the_results": {"notes": ["By their coarse meshes of k-points, the list's energies can be several meV off.", "Spins are opposed in 2/3 of the Co–Co pairs at 3.91 Å.", "This is the lowest state found from eight collinear starts. The list's distances and energies, per Co, are from rougher runs with fewer k-points, on the structure relaxed from parallel spins. With the two compared states relaxed and with the full k-points, this state lies 18.7 meV per Co below parallel spins. The list leaves out further states, from −15.5 up.", "By our own fit to the orders' energies, the Co–Co pairs at 3.91 Å favour opposed spins, yet this order has 1/3 of them parallel. So a non-collinear order, which this search leaves out, is likely to be lower.", "Without a U, the gap in r²SCAN of a compound with moments on an open d shell can be several times too narrow."]}}